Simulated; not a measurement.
{"formula": "CsRbSn2As2", "space_group": "P3m1", "property": "relaxed structure and formation energy", "method": {"name": "r²SCAN+rVV10", "program": "dft"}, "notes": ["A learned potential took the relaxation's first steps, and DFT finished it. No distortion of lower symmetry was looked for, except any that an order of spins or orbitals brings, so the crystal may be unstable against one.", "The values with spin–orbit coupling rest on a further run, with no atom moved. All the others leave it out.", "The hull is built from a list of measured and predicted phases of these elements, in the same method. Most of those were relaxed by a learned potential and then loosely by DFT, which in a few left the potential's cell as it was.", "A label such as Sn1 counts that element's sites, in the structure's order.", "Our list of phases has no other structure of this formula, so none was compared."], "caution": "Some of these results are doubtful; see the notes after them.", "values": {"formation_energy_eV_per_atom": -0.496, "energy_above_hull_meV_per_atom": 5, "cohesive_energy_eV_per_atom": 2.94, "band_gap_eV": 0.56, "gap_is_direct": false, "least_direct_gap_eV": 0.58, "density_g_per_cm3": 4.91, "volume_Å3_per_atom": 34.12, "magnetic_order": "none", "formation_energy_with_spin_orbit_eV_per_atom": -0.495, "band_gap_with_spin_orbit_eV": 0.5, "least_direct_gap_with_spin_orbit_eV": 0.56, "dimensions_of_bonding": 3, "is_polar": true, "nearest_neighbours_Å": {"Sn–As": 2.74, "Rb–As": 3.4, "Cs–As": 3.53}, "neighbours": {"Cs": "3 As at 3.53 Å [CsAs₃, with angles of 73°; 1 more As at 4.40 Å]", "Rb": "3 As at 3.40 Å [RbAs₃, with angles of 76°; 1 more As at 4.20 Å]", "Sn1": "3 As at 2.74 Å [SnAs₃ trigonal pyramid]", "Sn2": "3 As at 2.74 Å [SnAs₃ trigonal pyramid]", "As1": "3 Sn at 2.74 Å and 3 Rb at 3.40 Å [AsSn₃Rb₃ octahedron, angles 76 to 99°]", "As2": "3 Sn at 2.74 Å and 3 Cs at 3.53 Å [AsSn₃Cs₃ octahedron, angles 73 to 99°]"}, "shortest_distances_of_other_pairs_Å": {"Rb–Sn": 3.78, "Cs–Sn": 3.93}, "lowest_mixture_of_other_formulas": [{"formula": "CsSnAs", "space_group": "Pnma", "share_of_atoms": 0.5, "formation_energy_eV_per_atom": -0.512, "structure_is_by_analogy": true}, {"formula": "RbSnAs", "space_group": "P6_3mc", "share_of_atoms": 0.5, "formation_energy_eV_per_atom": -0.49, "structure_is_by_analogy": true}], "energy_above_that_mixture_meV_per_atom": 5}, "structure": {"cell": {"a": 4.174, "c": 13.566}, "sites": [["Cs", "1a", 0, 0, 0], ["Rb", "1b", "1/3", "2/3", 0.5004], ["Sn", "1c", "2/3", "1/3", 0.2284], ["Sn", "1c", "2/3", "1/3", 0.7149], ["As", "1a", 0, 0, 0.324], ["As", "1b", "1/3", "2/3", 0.8103]], "relaxed_in": "r²SCAN+rVV10", "before_relaxation": {"source": "a calculated one from the Open Quantum Materials Database", "space_group": "P3m1", "cell": {"a": 4.265, "c": 13.702}, "sites": [["Cs", "1a", 0, 0, 0], ["Rb", "1b", "1/3", "2/3", 0.4981], ["Sn", "1c", "2/3", "1/3", 0.2289], ["Sn", "1c", "2/3", "1/3", 0.7191], ["As", "1a", 0, 0, 0.324], ["As", "1b", "1/3", "2/3", 0.8144]]}}, "notes_on_the_results": {"notes": ["With a gap as narrow as this crystal's, r²SCAN+rVV10 can put the wrong valley lowest, as it does in Ge.", "Through its 3 As, each Sn shares corners with 6 Sn (Sn–As–Sn 99°). That count leaves out Cs and Rb.", "The strongest bonds, judged by their lengths, form a three-dimensional network only if contacts that aren't among the listed neighbours are counted too, of which the shortest is Rb–Sn at 3.78 Å.", "The formation energy is relative to bcc Cs, bcc Rb, grey Sn and grey As.", "No moments survive from a start with parallel spins.", "The band gap is indirect, from a point near k = (0.05, 0, 0) to Γ. At their nearest, the two edges' k-points lie 0.09 Å⁻¹ apart. The least direct gap lies at Γ. Here k is in the reciprocal axes of the conventional cell.", "At its size, the gap in r²SCAN+rVV10 is typically 20 to 40% too narrow, by our tests, and can be under half the real one."], "on_the_method": {"known_error": "On compounds with a large volume per atom in our tests, it missed measured formation enthalpies by 0.06 eV per atom and volumes by 1.7% on average. Its competing phases and elements may have used any of our builds. Put on one zero, their energies agreed within 0.13 meV per atom in nine of ten, but about one magnetic run in fifty ended in another state."}}, "run_times": {"relaxation_and_ground_state": ["The learned potential PET-MAD, first guess at the structure, which DFT may not use (6 atoms): 12 s on 4 vCPUs (AMD EPYC).", "r²SCAN+rVV10 single point, 3 runs (6 atoms): from 6 s (72 k-points) to 9 s (225 k-points) on 4 vCPUs (AMD EPYC), summing to 23 s.", "r²SCAN+rVV10 relaxation (6 atoms, 144 k-points, 5 steps): 13 s on 4 vCPUs (AMD EPYC).", "r²SCAN+rVV10 single point with band energies, 2 runs (6 atoms, 144 k-points): 8 s (bands at 19 k-points) and 15 s (bands at 95 k-points) on 4 vCPUs (AMD EPYC).", "r²SCAN+rVV10+SOC single point with band energies (6 atoms, 72 k-points, bands at 9 k-points): 10 s on 16 vCPUs (AMD EPYC).", "Together these used 7.4 vCPU-minutes."]}}